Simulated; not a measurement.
{"formula": "MnCo2NiGa4", "space_group": "R-3m", "property": "optical response and colour of a metal", "method": {"name": "r²SCAN", "program": "dft", "known_error": "In our tests on 21 metals, its reflectance near 633 nm missed the measured one by 4 percentage points in the median, but by 19 to 28 in copper, TiN and AuAl₂, and in an earlier test by 38 in VN."}, "notes": ["The spectrum is that of independent particles, without local fields or spin–orbit coupling. The free electrons' damping isn't calculated, but taken as 0.1 eV. The transitions between bands are smeared by 0.1 eV, and their lifetimes, which would smooth peaks and dips, are left out.", "A reflectance is a flat surface's at normal incidence, and the colour is that of its mirror reflection in daylight. They and ε are means over polarisations. The film is free-standing and has that mean ε, and the sunlight is AM1.5G. The sphere is far smaller than the wavelength, and a value for a range is a mean over photon energy.", "These are the figures of the magnetic order that is given, and can change much with that order. The plasma energy and colour can be far off if the moments are false.", "The lowest plasmon is taken as the first energy at which ε₁ rises through zero with an ε₂ under 2, or under 5 if that zero is sharp. The strongest peak of energy loss can lie far higher. Over 8 eV ε₁ often grazes zero, so the plasmon can be many eV wide, and another zero could have counted. Its energy hasn't been tested against measurement.", "The remaining notes are on the crystal's structure and ground state.", "r²SCAN puts the magnetic metals Cr, Fe and Co too low in energy beside many of their compounds, so one that has been made can seem unstable, most of all where that element is among its competing phases.", "A non-collinear magnetic order, of which none was calculated, may be lower.", "r²SCAN can give a metal moments that are too large, or that the real one lacks, and can choose the wrong order."], "structure": {"cell": {"a": 4.11, "c": 20.354}, "sites": [["Mn", "3a", 0, 0, 0], ["Co", "6c", 0, 0, 0.2516], ["Ni", "3b", 0, 0, 0.5], ["Ga", "6c", 0, 0, 0.1282], ["Ga", "6c", 0, 0, 0.3792]], "relaxed_in": "r²SCAN", "starting_structure": "a calculated one from the Alexandria database"}, "values": {"unscreened_plasma_energy_of_free_electrons_eV": 5.78, "least_unscreened_plasma_energy_over_polarisations_eV": 5.46, "polarisation_of_plasmon_and_onset": "none, as they are those of the mean ε", "lowest_plasmon_eV": 18.0, "interband_onset_eV": null, "reflectance_percent": {"450 nm": 44, "550 nm": 45, "633 nm": 47, "650 nm": 48}, "permittivity_at_633_nm": {"ε1": 0.11, "ε2": 14}, "interband_ε2": {"0.5 eV": 23, "0.75 eV": 19, "1 eV": 21, "1.25 eV": 19, "1.5 eV": 14, "2 eV": 13, "3 eV": 12, "5 eV": 9.6}, "colour_CIELAB": {"L*": 73, "a*": -1, "b*": 2, "C*": 2}, "sunlight_absorbed_by_an_opaque_piece_percent": 43, "daylight_through_a_10_nm_film_percent": 32, "width_of_hyperbolic_range_eV": 0.0, "absorption_of_a_small_sphere_in_water_um2_per_um3": {"400 to 700 nm": 18, "700 to 1350 nm": 7.8}, "mean_interband_ε2_from_800_to_2500_nm": 19}, "ground_state": {"method": "r²SCAN", "program": "dft", "energy_above_hull_meV_per_atom": 102, "magnetic_order": "ferromagnetic"}, "notes_on_the_results": {"notes": ["The free electrons' plasma energy is 5.78 eV (5.9 across c and 5.5 along c). The mean ε₁ first rises through zero at 1.84 eV, but with an ε₂ of 14 that is too damped to count as a plasmon. The lowest zero that is sharp, or has little loss, is the plasmon at 18.00 eV.", "Up to 8 eV, the mean ε₂ of the transitions between bands has a local peak of 14 at 5.7 eV. It is already over 1 at 0.3 eV, the lowest energy that is looked at, so no onset is given. A clear window, in which it stays under 1 just above the plasmon, is looked for only where the plasmon lies under 5 eV.", "At 633 nm, by axis, ε is 0.28 + 14i across c and −0.23 + 14i along c.", "The absorption of a small sphere of it in water has no strong, clear peak between 0.5 and 5 eV, but rises to 35 μm² per μm³ by 5 eV. The sphere's plasmon needs ε₁ near −3.5 and a small ε₂.", "From 5.87 eV to 6.29 eV, ε₁ is negative for one polarisation and positive for another, and that is the widest of several such stretches. But to count as hyperbolic it has to be larger in size than ε₂ in both, and no such range is 0.05 eV wide. Within that stretch it comes nearest at 6.16 eV, where ε is −1.6 + 12i across c and 0.28 + 12i along c."]}, "run_times": {"this_property": ["r²SCAN single point with independent-particle optics (8 atoms, 864 k-points, 117 bands, k·p interpolation between the k-points, spin-polarised): 5.6 min on 4 vCPUs (Intel Xeon)."]}}